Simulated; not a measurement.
{"formula": "KI", "space_group": "Fm-3m", "property": "an insulator's gap by GW with its levels iterated, and r²SCAN's screening held", "method": {"name": "evGW₀, starting from the crystal as relaxed in r²SCAN+rVV10", "program": "VASP 6.6.1; our DFT code", "as_run": ["evGW₀, by VASP on top of our DFT code's G₀W₀, on the structure that r²SCAN+rVV10 relaxed in our DFT code, without spin–orbit coupling or phonons. The levels in G are iterated, while the orbitals and the screening stay r²SCAN's."], "by_quantity": ["band gap, least direct gap: evGW₀"], "in_general": "The quasiparticle levels are put back into the Green's function until they reproduce themselves, while the orbitals and the screening stay r²SCAN's. That suits s and p semiconductors, and fails where r²SCAN's bands are poor. Spin–orbit coupling and phonons are left out. On nine simple solids it missed measured gaps, with phonons' effect removed, by 0.1 eV on average and 0.4 at worst. Our DFT code calculates the first step and VASP the further cycles. Our own scripts extrapolate the first step in plane waves and k-points, add the cycles' change, and interpolate onto denser bands."}, "notes": ["evGW₀, by VASP on top of our DFT code's G₀W₀, on the structure that r²SCAN+rVV10 relaxed in our DFT code, without spin–orbit coupling or phonons. The levels in G are iterated, while the orbitals and the screening stay r²SCAN's.", "Spin–orbit coupling on I can narrow the gap by tenths of an eV or more where its p or d states form a band edge, above all a degenerate one."], "values": {"band_gap_by_evGW₀_in_eV": 6.87, "least_direct_gap_by_evGW₀_in_eV": 6.87}, "structure": {"cell": {"a": 7.006}, "sites": [["K", "4a", 0, 0, 0], ["I", "4b", 0.5, 0.5, 0.5]], "relaxed_in": "r²SCAN+rVV10", "starting_structure": "a measured one from the Crystallography Open Database"}, "notes_on_the_results": {"notes": ["Band gap by evGW₀: 6.87 eV, direct, at Γ.", "Between the two edge states r²SCAN gives a gap of 4.68 eV, one step of GW from it gives 6.58 and evGW₀ gives 6.87.", "One step keeps only the share Z of the correction, 0.82 at the top and 0.86 at the bottom, and iterating the levels restores part of the rest.", "Convergence: the first step is our DFT code's, extrapolated in its k-mesh and basis, with a remainder that is fitted to higher cutoffs in small cells. What the cycles add to it is VASP's, on 27 k-points with the screening cut off at 100 eV. The numerical error is about ±0.08 eV, its largest part from the first step's extrapolations."], "on_the_method": {"caveats": ["The numerical error is about ±0.08 eV, its largest part from the first step's extrapolations."], "uncertainty_of_the_calculation": {"band gap": "0.08 eV"}}}, "run_times": {"this_calculation": ["Our DFT code, G₀W₀@r²SCAN quasiparticle energies with their ground state, 6 runs (2 atoms): from 3 s (2×2×2 k-mesh, 208 bands, 100 eV screening cutoff) to 5.3 min (2×2×2 k-mesh, 1,574 bands, 400 eV screening cutoff) on 4 vCPUs (Intel Xeon), summing to 6.7 min.", "Our DFT code, r²SCAN+rVV10 single point with band energies (2 atoms, 5×5×5 k-mesh, bands at 7 k-points): 7 s on 4 vCPUs (Intel Xeon)."]}}